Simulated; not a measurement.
{"formula": "Pt2SnSi2", "space_group": "P6_3/mmc", "property": "phonon-limited electrical resistivity", "method": {"name": "Harmonic phonons and their coupling to the electrons by linear response in PBEsol, with spin–orbit coupling, and then the Boltzmann equation, whose result our own script scales to the converged plasma energy", "program": "dft", "known_error": "In our tests on 16 heavy metals it gave 0.6 to 1.3 times the measured resistivities, and typically 0.85 times."}, "notes": ["The mesh of phonons stands for a supercell 12 Å wide. The electrons' smearing of 0.4 eV, with which the phonons were calculated, can hide a weak charge-density wave. For the sums over the Fermi surface, the phonons and their coupling were interpolated onto a much denser mesh.", "The resistivity that is given without an axis is the inverse of the conductivity's mean over directions, the mean free path is a mean too, and the plasma energy a root mean square.", "In our tests on 19 superconductors, which were without spin–orbit coupling, λ in PBEsol missed the value inferred from experiment by a factor of 1.4 on average.", "It's in PBEsol since we don't run r²SCAN's linear response with spin–orbit coupling."], "caution": "Some of these results are doubtful; see the notes after them.", "values": {"resistivity_300K_microohm_cm": 14, "resistivity_by_axis_300K_microohm_cm": {"a": 11, "c": 31}, "resistivity_rise_300K_percent_per_K": 0.36, "resistivity_77K_microohm_cm": 2.5, "resistivity_of_8nm_wire_along_best_of_three_axes_300K_microohm_cm": 23, "current_weighted_mean_free_path_300K_nm": 10, "drude_lifetime_300K_fs": 12, "electronic_thermal_conductivity_by_wiedemann_franz_300K_W_per_m_K": 53, "plasma_energy_eV": 5.5, "plasma_energy_by_axis_eV": {"a": 6.2, "c": 3.7}, "root_mean_square_fermi_speed_1e6_m_per_s": 0.85, "states_of_both_spins_at_fermi_level_per_eV_per_atom": 0.28, "electron_phonon_coupling_lambda": 0.36, "transport_electron_phonon_coupling": 0.37, "phonon_energy_below_which_half_of_the_transport_coupling_lies_meV": 10, "phonon_energy_below_which_half_of_the_resistivity_at_77K_lies_meV": 9.5}, "structure": {"cell": {"a": 4.057, "c": 12.368}, "sites": [["Pt", "4f", "1/3", "2/3", 0.129], ["Sn", "2b", 0, 0, 0.25], ["Si", "4f", "1/3", "2/3", 0.5645]], "relaxed_in": "r²SCAN", "starting_structure": "a calculated one, made by putting other elements into a structure from the Materials Project or the Crystallography Open Database and relaxing it with the learned potential PET-OMat"}, "ground_state": {"method": "r²SCAN", "program": "dft", "energy_above_hull_meV_per_atom": 0, "magnetic_order": "none"}, "notes_on_the_results": {"notes": ["The values aren't for the structure given, but for the one to which it relaxes again in PBEsol without spin–orbit coupling, where its volume is 0.8% smaller.", "In μΩ cm, the resistivity is 1207 times the transport coupling, λ_tr, over the square of the plasma energy in eV, times 0.96 for how fully 300 K excites the phonons, and times 0.99 for the rest: the current favours the states that scatter least, and the bands change within kT of the Fermi level. The rise with temperature and the value at 77 K are by Ziman's formula, which at 77 K lay 10 to 80% above the full Boltzmann equation in our tests.", "The wire is a square one along a, the best of three directions at right angles, whose walls scatter every electron diffusely. Wires in other directions may differ: in our two tests on cubic metals, they gave up to 7% more in NiAl, and about twice as much in ReO₃.", "The mean free path isn't scaled to the converged plasma energy, and its convergence with the mesh for the Fermi surface wasn't checked. With an eighth of the points on the mesh for the Fermi surface, the resistivity comes out within 1%, and the wire's differs by under 1%. The full mesh's density of states is within 3% of the converged one. The phonons' own mesh wasn't refined. The phonons were calculated directly at none of the wavevectors that would double the primitive cell, so an instability there could be missed."]}, "run_times": {"this_property": ["PBEsol single point, 2 runs (10 atoms): 7 s (72 k-points) and 19 s (576 k-points) on 4 vCPUs (Intel Xeon).", "PBEsol relaxation (10 atoms, 243 k-points, 5 steps): 17 s on 4 vCPUs (Intel Xeon).", "PBEsol+SOC DFPT electron–phonon coupling with its ground state, Boltzmann resistivity and Eliashberg equations (10 atoms, 243 k-points, 9-point q-mesh, 4,608-point fine k- and q-mesh): 79 min on 60 vCPUs (Intel Xeon).", "Together these used 79 vCPU-hours."]}}